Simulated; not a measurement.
{"formula": "Gd3FeAlS7", "space_group": "P6_3", "property": "a calculation that gave no result", "of": {"calculation": "the vibrations' shifts with pressure"}, "method": {"name": "the vibrations' shifts with pressure, for the crystal as relaxed in r²SCAN", "program": "dft"}, "notes": ["The remaining notes are on the crystal's structure and ground state.", "r²SCAN can choose the wrong magnetic order, or give one to a crystal that really has none."], "caution": "Some of these results are doubtful; see the notes after them.", "structure": {"cell": {"a": 9.702, "c": 6.155}, "sites": [["Gd", "6c", 0.1531, 0.3773, 0], ["Fe", "2a", 0, 0, 0.3249], ["Al", "2b", "1/3", "2/3", 0.4238], ["S", "2b", "1/3", "2/3", 0.7859], ["S", "6c", 0.0924, 0.5706, 0.2719], ["S", "6c", 0.1, 0.2357, 0.5839]], "relaxed_in": "r²SCAN", "starting_structure": "a calculated one from the Open Quantum Materials Database"}, "ground_state": {"method": "r²SCAN", "program": "dft", "energy_above_hull_meV_per_atom": 8, "magnetic_order": "ferrimagnetic", "kind_of_order_is_decided_in_this_method": false}, "notes_on_the_results": {"notes": ["No shifts with pressure are given, since the cell's shape doesn't follow smoothly.", "The remaining notes are on the crystal's structure and ground state.", "The magnetic order is undecided, since the lowest states are too close to rank with confidence.", "In its magnetic order, a distortion strains the crystal by up to 0.4% and shifts atoms by up to 0.03 Å, which is averaged out in the structure that is given.", "Without a U, the gap in r²SCAN of a compound with moments on an open d shell can be several times too narrow."]}, "run_times": {"this_calculation": ["r²SCAN relaxation in a fixed cell, 11 runs (24 atoms, 80 k-points, spin-polarised): from 4.2 min (4 steps) to 10 min (7 steps) on 16 vCPUs (AMD EPYC), summing to 74 min."]}}